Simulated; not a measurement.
{"formula": "Sr3PtGe3", "space_group": "C2/m", "property": "Bader charges", "method": {"name": "r²SCAN, with Bader's analysis of the density", "program": "our DFT code", "known_error": "In our tests on over 100 crystals, our DFT code's and VASP's mean charges of an element differed by 0.01 e in the median, and by about 0.3 e at most, in perchlorates, where our DFT code's match a calculation with all the electrons."}, "notes": ["Sites are numbered by element in the order of the structure's list, and are given only where an element's atoms differ by 0.05 e or more.", "A Bader charge is not an oxidation state: in a salt it's usually smaller, and in an alloy it also counts how the atoms share the space.", "Our own script averages the atoms' charges, and gives any maximum of the density on a bond between two like atoms of a non-metal or metalloid to those atoms.", "Electrons between the atoms, as in an electride, count as an atom's unless the density has a maximum there.", "The values leave out spin–orbit coupling."], "values": {"mean_charges_e": {"Sr": 1.34, "Pt": -1.33, "Ge": -0.89}, "charges_of_unlike_sites_e": {"Sr1": 1.37, "Sr2": 1.31, "Sr3": 1.33, "Ge1": -0.22, "Ge2": -1.29, "Ge3": -1.17}, "mean_basin_volumes_Å3": {"Sr": 20.4, "Pt": 28.8, "Ge": 30.7}}, "structure": {"cell": {"a": 11.485, "b": 4.572, "c": 14.802, "beta": 110.27}, "sites": [["Sr", "4i", 0.027, 0, 0.3844], ["Sr", "4i", 0.1023, 0, 0.921], ["Sr", "4i", 0.2417, 0, 0.2308], ["Pt", "4i", 0.2563, 0, 0.6078], ["Ge", "4i", 0.3336, 0, 0.4588], ["Ge", "4i", 0.3988, 0, 0.9238], ["Ge", "4i", 0.4561, 0, 0.766]], "relaxed_in": "r²SCAN", "starting_structure": "a calculated one from the Alexandria database"}, "ground_state": {"method": "r²SCAN", "program": "our DFT code", "energy_above_hull_meV_per_atom": 57, "magnetic_order": "none"}, "run_times": {"this_property": ["Our DFT code, r²SCAN single point with Bader charges (14 atoms, 288 k-points): 22 s on 16 vCPUs (AMD EPYC)."]}}